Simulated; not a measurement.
{"formula": "Ru2TiSi", "space_group": "Fm-3m", "property": "relaxed structure and ground state", "method": {"name": "vdW-DF2", "program": "VASP 6.6.1", "in_general": "The crystal is relaxed with density functional theory in VASP, a plane-wave PAW code, using vdW-DF2, a nonlocal van der Waals functional, with spin. DFT starts from a learned potential's guess (PET-MAD or PET-OMat) where that lies near the starting structure, and from the starting structure too where the guess goes far. A few collinear magnetic orders are tried wherever a moment survives, and the relaxation keeps the starting symmetry unless such an order lowers it. All this is at 0 K, for perfectly ordered crystals, without zero-point energy, spin–orbit coupling or a Hubbard U. VASP gives the energies, forces and stresses, and our own optimiser moves the atoms and the cell, with the stress corrected for the finite cutoff."}, "structure": {"cell": {"a": 6.119}, "sites": [["Ru", "8c", 0.25, 0.25, 0.25], ["Ti", "4a", 0, 0, 0], ["Si", "4b", 0.5, 0.5, 0.5]], "relaxed_in": "vdW-DF2", "starting_structure": "a calculated one from the Materials Cloud three-dimensional crystals database, as copied in the data set Massive Atomic Diversity", "before_relaxation": {"space_group": "Fm-3m", "cell": {"a": 5.933}, "sites": [["Ru", "8c", 0.25, 0.25, 0.25], ["Ti", "4a", 0, 0, 0], ["Si", "4b", 0.5, 0.5, 0.5]]}}, "values": {"volume_Å3_per_atom": 14.32, "density_g_per_cm3": 8.06, "formation_energy_eV_per_atom": -0.685, "band_gap_eV": 0.0, "magnetic_order": "none"}, "notes_on_the_results": {"notes": ["Relaxed Ru₂TiSi: space group Fm-3m, 4 atoms in the primitive cell, 14.32 Å³ per atom, 8.06 g/cm³", "Neighbours: Ru has 4 Ti at 2.65 Å, 4 Si at 2.65 Å and 6 Ru at 3.06 Å. Ti has 8 Ru at 2.65 Å and 6 Si at 3.06 Å. Si has 8 Ru at 2.65 Å and 6 Ti at 3.06 Å.", "Formation energy: −0.685 eV per atom, from hcp Ru (space group P6_3/mmc), hcp Ti (space group P6_3/mmc) and Si (space group Fd-3m).", "Magnetism: no moments. No lower state came from starting with parallel spins.", "Band gap (vdW-DF2): none, or under 0.05 eV, as the valence and conduction bands touch or nearly do. They are at most 0.03 eV apart, and the search goes no further. The density of states at the Fermi level, averaged over about 0.1 eV, is under 0.02 per eV per atom."]}, "run_times": {"this_calculation": ["The learned potential PET-MAD, first guess at the structure, which DFT may not use (4 atoms): 12 s on 4 vCPUs (Intel Xeon).", "VASP, vdW-DF2 single point, 4 runs (4 atoms): from 22 s (432 k-points, light settings) to 43 s (8×8×8 k-mesh) on 16 vCPUs, summing to 2.0 min.", "The learned potential PET-OMat, finite-difference Hessian to precondition DFT's relaxation, 3 runs (4 atoms): 11 to 15 s each on 4 vCPUs (AMD EPYC), summing to 39 s.", "VASP, vdW-DF2 relaxation, 3 runs (4 atoms, 3 steps): from 58 s (6×6×6 k-mesh) to 1.7 min (12×12×12 k-mesh) on 16 vCPUs, summing to 3.7 min.", "VASP, vdW-DF2 single point with band energies (4 atoms, 9×9×9 k-mesh, bands at 317 k-points): 70 s on 16 vCPUs (AMD EPYC).", "Together these used 1.9 vCPU-hours."]}}